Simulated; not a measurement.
{"property": "core-level binding energies and their shifts (XPS)", "surface": "bare Rh(111)", "species": "Co(CO)3(NO) (tricarbonyl(nitrosyl)cobalt), adsorbed whole. 3 of its C are each bonded to 1 Rh of the surface.", "structure_from": "r²SCAN+rVV10 in our DFT code relaxed it, after a search with a learned potential. It's the lowest structure found in which the adsorbate stays whole, but the search also met a lower product of a reaction. In that functional it lies at -3.66 eV from the clean slab and the free adsorbate.", "series": ["Core levels after adsorption of compounds of Co on bare Rh(111), changing the ligands", "Core levels after adsorption of Co(CO)3(NO) on the close-packed faces of bare metals, changing the metal"], "slab": "The slab was cut from the bulk crystal, with 4 atomic layers. The lowest 2 are held at the bulk's places. Here its cell has 64 Rh, Co, 3 C, 4 O and N in all, on 0.99 nm², which makes 1.01 of the added species per nm².", "definition": "A binding energy is the energy that takes one electron out of that atom's core shell, with the other electrons relaxed and the nuclei held, as in the main line of an X-ray photoelectron spectrum (XPS). It counts from the Fermi level. For a shift from a gas, the clean face's work function is added. A shift is this line less the other, so that a positive one is a higher binding energy. Its initial-state part is the change in the depth of the shell's Kohn–Sham level without a hole, and its final-state part is the rest, which is negative where the hole is better screened. Satellites, multiplets and vibrations are left out.", "method": "Plane-wave PAW DFT in VASP 6.6.1, in r²SCAN, RPBE and PBEsol, all on that one structure, with a cutoff of 450 eV, real-space projectors, Gaussian smearing of 0.15 eV, a Γ-centred 3×3 mesh, and the Coulomb kernel cut off across the vacuum. The PAW files are Rh, Co, C, O and N_GW. Each energy is the difference of two self-consistent total energies, with and without the hole (ΔSCF). The hole is spherical and has no spin, and the rest of the core is frozen. The runs have no spin. The electron goes to the Fermi level. Our own classical correction, for a charge and its mirror image with the calculated dipole, takes out the repulsion of the hole's periodic images. Charges are Bader's, from critic2, and count the hole's own. They're only a rough guide to a shift, since a hole makes its atom's basin swell, and the border between two atoms of one element moves easily. So a species' gain of Bader electrons overstates what the hole draws from the slab, most of all where its atom is bonded to the surface. A bond here is a distance within about 0.4 Å of the sum of two covalent radii.", "scale": "The calculation gives only differences, so each functional is made to match one measured line of each element, which no shift depends on: Co 2p3/2 at 778.06 eV from the Fermi level in CoTe₂ (as given by Shelke et al., 2025); C 1s at 290.84 eV in CH4 gas (as given by Wang and Chong, 2025); O 1s at 539.9 eV in H2O gas (as given by Ozaki et al., 2016); N 1s at 405.52 eV in NH3 gas (as given by Jana and Herbert, 2023); Rh 3d5/2 at 307.2 eV from the Fermi level in rhodium (as given by the X-Ray Data Booklet).", "known_errors": "Our lab check was on faces of metals, clean and with atoms or small molecules. r²SCAN missed 19 measured shifts of the substrate's own top atoms by 0.07 eV on average, or 20% of their mean size (RPBE by 0.06 eV and PBEsol by 0.06 eV), and by 0.1 at most, and had the right sign in 15 of the 15 of 0.2 eV or more. It missed 34 binding energies by 0.20 eV on average, or 0.05% (RPBE by 0.26 eV and PBEsol by 0.27 eV), and by 0.7 at most. In a change of those from one species or surface to another it missed by 0.29 eV, or 23% of the changes' mean size. That met our own marks. It had no case like this one, with such a species on this sort of substrate, so these values' errors may be larger. A transition metal's own line in a compound is less sure: r²SCAN missed 6 measured shifts of Ti, Cr, Fe and Co between gases by 0.45 eV on average, or 18% (HSE06 by 0.30 eV). The scale of Co is set in a metallic crystal, and carries over to other materials less well. On such scales r²SCAN's binding energies of gases were off from measurements by -0.1 to +0.1 eV for Sn, -1.2 to -0.3 eV for Ti, -1.1 to -0.3 eV for Cr, +0.3 to +0.4 eV for Fe and +0.2 to +0.9 eV for Co (at most 0.3%), and no other element was tested. A distance between such a line and another element's has that error too, and shifts between like compounds should be surer. On the molecules by which we chose the PAW files, r²SCAN's shifts differed on average from those of all-electron PySCF, whose whole core relaxes, by 0.04 eV for Co (5%; 2 molecules; 0.17 eV in the final-state part alone), 0.05 eV for C (1%; 10 molecules; 0.03 eV in the final-state part alone), 0.03 eV for O (2%; 8 molecules; 0.05 eV in the final-state part alone) and 0.04 eV for N (1%; 8 molecules; 0.02 eV in the final-state part alone). No all-electron calculation has tested the frozen core of Rh. In tests on Al, Cu or Ru, a line moved by 0.02 eV on average and 0.07 at most with the holes twice as far apart, at the same coverage (6 holes, in PBEsol); by 0.01 eV on average and 0.02 at most with a finer k-mesh (6 holes, in PBEsol); by 0.04 eV on average and 0.14 at most with a cutoff of 600 eV and exact projectors (6 holes, in r²SCAN). At the top of a tall species the holes' distance moved one by 0.11 eV. No thicker slab of a metal was tested. No shift of a surface species from a free molecule was checked against measurements, and such a one also has the error of the face's vacuum level. The lines are for this coverage, and include the field of the species in the other cells. In three PBEsol tests outside metals, a quarter of the coverage moved a line by 0.14 to 0.37 eV, or 14 to 27% of the species' change to the vacuum level. A line also depends on its structure: bonds 0.02 Å shorter moved one molecule's Hf 4f by 0.22 eV.", "substrate": {"about": "Its own lines are of a hole in a supercell of 64 atoms of the bulk crystal, at the slab's calculated lattice. The scales' crystals have lattices of their own, so even a pure metal's line can differ a little from the one that sets its scale.", "binding_energy_eV": {"Rh 3d5/2": {"r²SCAN": 307.22, "RPBE": 307.22, "PBEsol": 307.22}}, "clean_face's_work_function_eV": {"r²SCAN": 5.14, "RPBE": 4.97, "PBEsol": 5.29}, "work_function_with_the_species_in_r²SCAN_eV": 5.42}, "lines": [{"line": "Co 2p3/2", "atom": "Co1", "which_is": "Co in Co(CO)3(NO), bonded to N and 3 C", "atoms_like_it_with_itself": 1, "bond_lengths_ang": {"N": [1.62], "C": [2.03, 2.03, 2.03]}, "height_over_the_clean_face's_outermost_heavy_atom_ang": 2.2, "binding_energy_eV": {"r²SCAN": 779.08, "RPBE": 779.11, "PBEsol": 779.13}, "shifts": [{"from": "free Co(CO)3(NO)'s Co bonded to N and 3 C", "eV": {"r²SCAN": -3.55, "RPBE": -3.49, "PBEsol": -3.27}, "initial-state_part_in_r²SCAN_eV": -0.83, "final-state_part_in_r²SCAN_eV": -2.72}], "in_r²SCAN": {"bader_charge_without_and_with_the_hole_e": [0.63, 0.48], "species'_gain_of_bader_electrons_with_the_hole": 0.96, "correction_for_the_hole's_images_already_included_eV": -0.01}}, {"line": "C 1s", "atom": "C2", "which_is": "C in Co(CO)3(NO), bonded to O and Co, and to Rh of the surface", "atoms_like_it_with_itself": 3, "bond_lengths_ang": {"O": [1.17], "Co": [2.03], "surface Rh": [1.89]}, "height_over_the_clean_face's_outermost_heavy_atom_ang": 2.0, "binding_energy_eV": {"r²SCAN": 285.79, "RPBE": 285.68, "PBEsol": 285.88}, "shifts": [{"from": "free Co(CO)3(NO)'s C bonded to O and Co", "eV": {"r²SCAN": -2.94, "RPBE": -2.87, "PBEsol": -2.68}, "initial-state_part_in_r²SCAN_eV": 0.12, "final-state_part_in_r²SCAN_eV": -3.06}], "in_r²SCAN": {"bader_charge_without_and_with_the_hole_e": [0.87, 0.2], "species'_gain_of_bader_electrons_with_the_hole": 1.06, "correction_for_the_hole's_images_already_included_eV": 0.0}}, {"line": "O 1s", "atom": "O3", "which_is": "O in Co(CO)3(NO), bonded to N", "atoms_like_it_with_itself": 1, "bond_lengths_ang": {"N": [1.14]}, "height_over_the_clean_face's_outermost_heavy_atom_ang": 5.0, "doubt": "The hole draws much of an electron from the slab, although it lies over 4 Å above the surface. That state may be weak in a spectrum, whose main line would then lie higher.", "binding_energy_eV": {"r²SCAN": 532.7, "RPBE": 532.72, "PBEsol": 532.83}, "shifts": [{"from": "free Co(CO)3(NO)'s O bonded to N", "eV": {"r²SCAN": -2.41, "RPBE": -2.44, "PBEsol": -2.27}, "initial-state_part_in_r²SCAN_eV": 0.35, "final-state_part_in_r²SCAN_eV": -2.76}], "in_r²SCAN": {"bader_charge_without_and_with_the_hole_e": [-0.47, -0.44], "species'_gain_of_bader_electrons_with_the_hole": 0.96, "correction_for_the_hole's_images_already_included_eV": -0.01}}, {"line": "N 1s", "atom": "N4", "which_is": "N in Co(CO)3(NO), bonded to O and Co", "atoms_like_it_with_itself": 1, "bond_lengths_ang": {"O": [1.14], "Co": [1.62]}, "height_over_the_clean_face's_outermost_heavy_atom_ang": 3.8, "binding_energy_eV": {"r²SCAN": 400.39, "RPBE": 400.26, "PBEsol": 400.46}, "shifts": [{"from": "free Co(CO)3(NO)'s N bonded to O and Co", "eV": {"r²SCAN": -2.99, "RPBE": -3.01, "PBEsol": -2.82}, "initial-state_part_in_r²SCAN_eV": 0.15, "final-state_part_in_r²SCAN_eV": -3.14}], "in_r²SCAN": {"bader_charge_without_and_with_the_hole_e": [0.31, -0.29], "species'_gain_of_bader_electrons_with_the_hole": 1.01, "correction_for_the_hole's_images_already_included_eV": 0.0}}, {"line": "O 1s", "atom": "O5", "which_is": "O in Co(CO)3(NO), bonded to C", "atoms_like_it_with_itself": 3, "bond_lengths_ang": {"C": [1.17]}, "height_over_the_clean_face's_outermost_heavy_atom_ang": 2.9, "binding_energy_eV": {"r²SCAN": 531.28, "RPBE": 531.25, "PBEsol": 531.32}, "shifts": [{"from": "free Co(CO)3(NO)'s O bonded to C", "eV": {"r²SCAN": -3.67, "RPBE": -3.64, "PBEsol": -3.47}, "initial-state_part_in_r²SCAN_eV": -0.73, "final-state_part_in_r²SCAN_eV": -2.94}], "in_r²SCAN": {"bader_charge_without_and_with_the_hole_e": [-1.13, -0.74], "species'_gain_of_bader_electrons_with_the_hole": 0.91, "correction_for_the_hole's_images_already_included_eV": -0.01}}, {"line": "Rh 3d5/2", "atom": "Rh6", "which_is": "surface Rh bonded to 9 Rh, and to C of the species", "atoms_like_it_with_itself": 3, "bond_lengths_ang": {"Rh": "2.67 to 2.79", "species C": [1.9]}, "height_over_the_clean_face's_outermost_heavy_atom_ang": 0.2, "binding_energy_eV": {"r²SCAN": 307.45, "RPBE": 307.41, "PBEsol": 307.38}, "shifts": [{"from": "the substrate's own line", "eV": {"r²SCAN": 0.24, "RPBE": 0.19, "PBEsol": 0.16}, "initial-state_part_in_r²SCAN_eV": -0.06, "final-state_part_in_r²SCAN_eV": 0.3}], "in_r²SCAN": {"bader_charge_without_and_with_the_hole_e": [0.02, -0.1], "correction_for_the_hole's_images_already_included_eV": 0.0}}], "agreement_of_the_functionals": {"shifts_whose_sign_they_agree_on": 6, "shifts_whose_sign_they_disagree_on": 0, "their_mean_span": "0.19 eV, or 7% of the shifts' mean size"}, "clean_face's_top_atoms'_binding_energies_in_r²SCAN_eV": ["Rh bonded to 9 Rh, 0.0 Å deep: 306.79", "Rh bonded to 12 Rh, 2.2 Å deep: 307.41"], "structure": {"about": "In Å, with z along the outward normal. The atoms with lines are numbered, and the rest of the species and the slab's nearest atoms follow.", "cell_ang": [[10.714, 0.0, 0.0], [-5.357, 9.279, 0.0], [0.0, 0.0, 22.0]], "atoms": ["Co1 0.00 0.00 0.00", "C2 1.74 1.03 -0.21", "O3 -0.01 0.03 2.76", "N4 0.00 0.01 1.62", "O5 -2.43 1.41 0.66", "Rh6 0.01 -1.59 -2.05", "C -1.75 1.01 -0.20", "O 2.42 1.44 0.65", "C -0.02 -2.02 -0.21", "O -0.05 -2.81 0.65", "Rh -1.38 0.80 -2.05", "Rh 1.39 0.79 -2.05", "Rh 1.36 -3.89 -2.25", "Rh -1.35 -3.89 -2.25", "Rh 2.72 -1.57 -2.24", "Rh -2.71 -1.56 -2.24", "Rh 0.01 -3.08 -4.37", "Rh -1.32 -0.77 -4.36", "Rh 1.34 -0.77 -4.36", "Rh -2.66 -6.16 -2.25", "Rh 2.67 -6.16 -2.25", "Rh -4.04 0.77 -2.25", "Rh -6.66 0.77 -2.25", "Rh 5.36 -6.15 -2.24"]}, "run_times": ["the ground state of a slab in VASP, in PBEsol and then RPBE and then r²SCAN (73 atoms): 2,867 s on 16 vCPUs (AMD EPYC).", "a core hole of a slab in VASP, in PBEsol and then RPBE and then r²SCAN, 6 runs (73 atoms): 2,287 to 4,436 s each on 16 vCPUs (AMD EPYC)."]}